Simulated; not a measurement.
{"formula": "NbPt2Cu", "space_group": "Pmmn", "property": "plasma frequency and Fermi velocity", "method": {"name": "r²SCAN", "program": "The DFT code and BoltzTraP2 26.3.1", "known_error": "In our tests on 28 metals, its plasma frequencies missed the measured ones by 13% in the median and were mostly too high, most of all in the magnets Fe and FeSn, at 1.7 and 2.6 times the measured."}, "notes": ["BoltzTraP2 interpolated the bands from 288 irreducible k-points. The sums over the Fermi surface are at 300 K, without spin–orbit coupling. The plasma frequency is Drude's, unscreened. All electrons are taken to have one mean free path λ, which isn't calculated. Correlations that make electrons heavier are left out."], "values": {"plasma_frequency_eV": 3.96, "rms_fermi_velocity_1e5_m_per_s": 4.58, "resistivity_times_mean_free_path_1e-16_ohm_m2": 15.2, "lowest_plasma_frequency_eV": 3.77, "highest_plasma_frequency_eV": 4.23, "resistivity_times_mean_free_path_along_best_axis_1e-16_ohm_m2": 14.4, "resistivity_times_mean_free_path_along_worst_axis_1e-16_ohm_m2": 16.0}, "structure": {"origin_choice": 2, "cell": {"a": 4.558, "b": 5.495, "c": 4.748}, "sites": [["Nb", "2a", 0.25, 0.25, 0.1594], ["Pt", "4e", 0.25, 0.5014, 0.6809], ["Cu", "2b", 0.25, 0.75, 0.1788]], "relaxed_in": "r²SCAN", "starting_structure": "a calculated one from the Open Quantum Materials Database"}, "ground_state": {"method": "r²SCAN", "program": "dft", "energy_above_hull_meV_per_atom": 0, "magnetic_order": "none"}, "notes_on_the_results": {"notes": ["The plasma frequency is 4.23 eV along b, 3.86 along a and 3.77 along c, with a root mean square of 3.96. On their own k-mesh, these sums have 0.42 states per eV and atom at the Fermi level.", "The resistivity times λ is 14.4 × 10⁻¹⁶ Ω m² along b, 15.4 along a and 16.0 along c, with a harmonic mean of 15.2."]}, "run_times": {"this_property": ["r²SCAN single point with band energies (8 atoms, 360 k-points, bands at 112 k-points): 17 s on 4 vCPUs (AMD EPYC).", "r²SCAN single point with band energies, 2 runs (8 atoms, 360 k-points): 13 s (bands at 288 k-points) and 13 s (bands at 320 k-points) on 16 vCPUs (AMD EPYC).", "BoltzTraP2, band interpolation and Boltzmann transport, 2 runs (8 atoms, 5 bands): 8 s (112 irreducible k-points) and 8 s (288 irreducible k-points) on 4 vCPUs (AMD EPYC).", "Together these used 9.1 vCPU-minutes."]}}